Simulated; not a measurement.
{"formula": "Sr3Pt2Ge4", "space_group": "C2/m", "property": "orbital make-up of the electronic states", "method": {"name": "r²SCAN, with Löwdin's projections of the states", "program": "our DFT code", "known_error": "In our tests on 61 crystals, our DFT code and VASP agreed within 0.05 eV on a centre and 1 point on a share nine times in ten, but another choice of orbitals often changes a share by 10 to 60% of itself, and typically moves a centre by 0.1 eV, or by 0.3 for an early metal's d and 0.7 for a metal's p."}, "notes": ["Our DFT code projects the states on free atoms' orbitals, made orthogonal by Löwdin's method, and our own script averages over energy, so counts and shares are approximate.", "A shell's centre is the mean energy of the middle 80% of its filled states, over all its element's atoms, and its marks are the means around their 10% and 90% points. Its count includes its share of the bonds, so a formally empty shell has one too.", "Energies are from the Fermi level, and states are counted down to −12 eV, or −17 for Ge 4s and Ge 4p. A shell may have gaps between its marks, so its centre is a mean and needn't be a level. Weight in a distant band can pull a mark far out, and the centre too.", "Densities of states are of both spins, and are converged to about 5%, except beside narrow peaks and in dips. Those at the Fermi level are averaged over about 0.1 eV, so beside a steep edge they take in its tail.", "The rest of the states lies in shells that aren't named, such as most elements' outer s, or in no orbital, as between the atoms. Most metals' empty p shells aren't projected on, so their neighbours' counts and shares take in part of that weight.", "The empty d shell of Sr is projected on for the shares, and not for the counts.", "The d shell of Sr is wide enough to take in part of the neighbours' states, so its weight at the Fermi level can be too high.", "These states are calculated without spin–orbit coupling, which would split Pt 5d."], "structure": {"cell": {"a": 11.609, "b": 4.347, "c": 8.953, "beta": 108.67}, "sites": [["Sr", "2a", 0, 0, 0], ["Sr", "4i", 0.3894, 0, 0.3144], ["Pt", "4i", 0.3261, 0, 0.6859], ["Ge", "4i", 0.138, 0, 0.4229], ["Ge", "4i", 0.2798, 0, 0.9353]], "relaxed_in": "r²SCAN", "starting_structure": "a calculated one from the Alexandria database"}, "values": {"filled_shells": {"Pt 5d": {"electrons_per_atom": 9.1, "centre_eV": -3.68, "lower_mark_eV": -5.2, "upper_mark_eV": -2.0}, "Ge 4s": {"electrons_per_atom": 1.6, "centre_eV": -8.58, "lower_mark_eV": -10.4, "upper_mark_eV": -2.9}, "Ge 4p": {"electrons_per_atom": 3.2, "centre_eV": -2.81, "lower_mark_eV": -5.8, "upper_mark_eV": -0.6}}, "states_at_the_fermi_level_per_eV_per_atom": 0.39, "mean_states_per_eV_per_atom_in_ranges_from_the_fermi_level": {"−1.5 to 0 eV": 0.48, "−0.3 to 0 eV": 0.45, "0 to 0.3 eV": 0.42, "0 to 1.5 eV": 0.41}, "shares_at_the_fermi_level_percent": {"Ge 4p": 45, "Sr 4d": 30, "Pt 5d": 15, "Ge 4s": 3, "the rest": 6}, "states_at_the_fermi_level_per_eV_per_atom_of_its_element": {"Sr 4d": 0.35, "Pt 5d": 0.26, "Ge 4s": 0.03, "Ge 4p": 0.39}}, "ground_state": {"method": "r²SCAN", "program": "our DFT code", "energy_above_hull_meV_per_atom": 75, "magnetic_order": "none"}, "notes_on_the_results": {"notes": ["Within 1.5 eV of the Fermi level the density of states, per eV and atom and averaged over about 0.1 eV, is highest (0.71) at −1.15 eV. Within 1.5 eV of the Fermi level it is lowest (0.33) at −0.55 eV.", "The remaining notes are on the crystal's structure and ground state.", "Another structure of this formula, one from Alexandria in space group C2/m too but with its atoms arranged differently, lies 58 meV per atom below the crystal."]}, "run_times": {"this_property": ["Our DFT code, r²SCAN single point with density of states, 2 runs (9 atoms, 405 k-points, 2,048-point k-mesh for the density of states): 56 to 98 s each on 16 vCPUs (Intel Xeon).", "Of these, the runs added for the analysis of the shells (methods run: r²SCAN) used 15 vCPU-minutes.", "Of these, the runs added for the analysis of the Fermi level (methods run: r²SCAN) used 26 vCPU-minutes.", "A calculation may also rest on runs that weren't added for it."]}}